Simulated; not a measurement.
{"material": "amorphous SiO₂/largely crystalline HfO₂ with an oxide layer of 50% Ba and 50% In, at 3.6×10¹⁴ cations/cm²", "family": "thinner and thicker dipole layers between amorphous silica and largely crystalline hafnia", "design": {"dopant": "Ba", "codopant": "In", "share": 50, "cations": 4}, "added_cations_1e14_per_cm2": {"Ba": 1.81, "In": 1.81}, "method": "Learned potentials made this structure. NEP89 quenched the two films, and PET-MAD relaxed them, and then, with every mass set to 25 u, melted the middle of the stack at 5000 K, held it at 3200 K for 4.5 ps, cooled it to 1400 K in 9 ps and then to 100 K, and relaxed it. r²SCAN at 500 eV (PAW, Γ point, dipole correction) then relaxed it for up to 12 steps, towards 0.12 eV/Å. Atoms tagged 0 stayed where the potentials put them, and those tagged 2 moved as one body. The undoped stacks' and crystalline oxides' values were calculated beforehand in the DFT code, with the same PAW files. A threshold shift is the vacuum step of a blank, which is the same stack with a layer of HfO₂, less this stack's. The blank's layer has as many cations as this one. What HSE06 adds to the blank is taken from a blank with eight. No cell was tested for whether bonds still join the silica to the hafnia.", "check_against_measurements": "At this dose the method failed its check. With La, Al and Y, mean shifts from the blank were 0.165 V off, where predicting no shift gives 0.166, though the three came out in the measured order. From the stack with no layer, which wasn't the check's zero, they were 0.05 V off. The measured values were interpolated or scaled from other doses, and the other elements and quantities are unchecked at this one. No measured shift was compared for Ba. No measured shift was compared for In.", "limits": "There is no silicon channel, gate metal or fixed charge, and the layer was put at the interface by hand. The potentials have no explicit long-range electrostatics. PET-MAD's energies favour large dipoles more than r²SCAN's do, so it probably exaggerates differences between layers. The slab's free faces can set its gap. The melt's height is fixed by an assumed volume for each oxide, which the added thickness mostly repeats.", "note": "This is one small glass. Its step scatters from glass to glass by 0.6 to 1.2 V, depending on the layer, so only the mean of many is a prediction. A state's shares are as the DFT code divides it among the atoms, and another division would give other shares.", "zero_of_the_shifts": "The blank only adds HfO₂ to HfO₂, which should shift nothing, yet its vacuum step lies 0.21 ± 0.05 V from that of the stack with no layer, for an unknown cause. So the zero of these shifts is unsure by about that much, and those from the blank were mostly more negative than the measured ones.", "threshold_shift_of_all_cells_V": {"mean": -0.468, "standard_error": 0.082, "cells": 128, "mean_from_the_stack_with_no_layer": -0.255}, "r2SCAN": {"vacuum_step_hafnia_less_silica_eV": 0.71, "slab_gap_eV": 2.115, "highest_filled_state_shares": {"Si": 0.0, "O": 0.95, "Hf": 0.05, "In": 0.0, "Ba": 0.0}, "lowest_empty_state_shares": {"Si": 0.07, "O": 0.55, "Hf": 0.0, "In": 0.37, "Ba": 0.0}, "threshold_shift_V": -1.376, "largest_force_left_eV_per_angstrom": 0.552, "dopants": {"Ba": {"effective_coordination_number": 5.98, "oxygen_bond_angstrom": 2.734, "share_of_its_oxygens_on_Si": 0.64, "share_of_its_oxygens_on_Hf": 0.64}, "In": {"effective_coordination_number": 3.26, "oxygen_bond_angstrom": 2.039, "share_of_its_oxygens_on_Si": 0.71, "share_of_its_oxygens_on_Hf": 0.29}}, "Si_O_Si_bridges": 43, "oxygens_on_one_Si": 11, "O_O_bonds": 0}, "structure_from_the_learned_potentials": {"cell_angstrom": [10.5, 10.5, 28.0], "elements": "Si O Si O O O O O O Si O O Si O O O Si O O O Si O O O Si O O O O O Si O Si Si Si Si Si Si O O O O O Si Si O O O Si O O Si O Si Si O O Si O Si O O O O Si O O O O O Si O O O O Hf O O O O Hf O O Hf O Hf Hf O O O O O Hf O Hf O Hf O Hf Hf Hf O Hf O Hf O Hf O Hf O O Hf O O Hf O Hf O O O O O O Hf Hf Hf Hf O O O O Hf O O O O O O O O O Hf O O In O O O O In Ba Ba O", "tags": "110101100111101110000000111110101111000111001001001010011001101110010001122221121222121211112112111212122211222112112211121112211222222211112212111111111", "positions_angstrom": [[1.186, 5.367, 14.436], [8.672, 1.277, 16.4], [9.562, 9.841, 6.667], [0.005, 8.664, 12.338], [8.583, 8.67, 6.059], [2.572, 5.349, 13.598], [1.157, 2.244, 12.171], [3.155, 3.699, 8.222], [9.185, 4.072, 5.962], [3.019, 5.386, 11.794], [2.5, 0.555, 10.2], [10.488, 0.319, 10.78], [8.497, 7.406, 9.261], [2.905, 9.26, 7.955], [4.042, 8.882, 10.266], [5.862, 3.436, 10.168], [2.718, 9.497, 9.581], [1.441, 1.63, 7.658], [7.373, 2.01, 6.142], [2.531, 6.176, 7.672], [7.741, 3.559, 6.593], [5.068, 5.57, 7.952], [2.299, 7.861, 5.732], [6.284, 1.317, 8.413], [1.195, 1.39, 10.764], [1.014, 2.712, 9.801], [9.25, 8.62, 9.991], [3.395, 6.969, 12.015], [9.85, 10.066, 14.503], [8.574, 0.166, 7.684], [7.382, 1.475, 12.452], [7.752, 3.458, 8.249], [4.341, 8.222, 11.734], [6.892, 2.401, 9.486], [5.642, 3.836, 11.763], [9.4, 1.092, 14.89], [7.122, 0.737, 7.157], [2.515, 6.272, 6.054], [0.587, 4.054, 7.678], [4.18, 9.316, 12.9], [6.187, 2.601, 12.685], [3.509, 5.498, 10.077], [2.121, 0.061, 5.754], [1.067, 1.28, 6.089], [7.103, 6.594, 11.836], [4.037, 5.784, 5.578], [10.129, 0.573, 5.754], [1.384, 8.715, 10.066], [3.575, 5.255, 8.506], [0.416, 9.106, 7.179], [6.508, 5.136, 12.162], [7.108, 8.424, 6.758], [0.152, 4.38, 13.593], [5.492, 5.781, 6.391], [1.964, 9.177, 6.629], [8.54, 1.75, 13.605], [6.902, 10.481, 12.693], [1.657, 3.068, 8.394], [7.347, 8.009, 8.317], [0.475, 3.812, 12.123], [9.472, 6.368, 8.476], [6.373, 9.893, 6.599], [9.583, 3.839, 11.258], [4.111, 4.135, 12.117], [0.021, 9.171, 10.83], [0.985, 2.749, 5.38], [1.237, 5.369, 5.506], [7.687, 1.733, 10.756], [6.233, 7.219, 6.125], [6.572, 4.59, 6.065], [0.334, 4.105, 6.077], [7.763, 6.409, 10.339], [1.503, 4.835, 11.375], [2.309, 8.274, 20.8], [0.546, 3.341, 22.615], [4.058, 7.161, 21.086], [5.804, 5.754, 20.601], [0.778, 4.391, 18.472], [3.992, 1.641, 19.046], [7.562, 0.534, 22.552], [5.69, 0.593, 18.468], [4.054, 3.345, 22.613], [0.553, 0.532, 22.558], [4.052, 1.91, 21.088], [0.346, 1.656, 18.574], [0.558, 7.158, 21.093], [9.363, 5.376, 18.48], [7.55, 3.344, 22.611], [7.603, 6.892, 18.903], [4.613, 9.273, 15.597], [7.633, 8.398, 15.065], [2.093, 9.488, 16.842], [9.301, 4.494, 22.188], [0.281, 1.902, 15.141], [5.837, 5.591, 18.372], [2.297, 0.498, 20.603], [7.707, 8.049, 17.134], [6.31, 4.502, 16.656], [7.479, 3.001, 17.28], [2.3, 4.493, 22.188], [9.252, 0.26, 18.385], [5.802, 3.025, 20.793], [0.582, 8.186, 17.501], [4.051, 5.785, 22.554], [0.548, 1.907, 21.086], [4.065, 8.593, 22.615], [9.465, 8.103, 13.971], [4.031, 4.564, 18.069], [5.803, 4.495, 22.182], [7.558, 8.594, 22.613], [5.809, 8.278, 20.791], [3.972, 8.235, 17.154], [9.438, 9.27, 17.022], [9.301, 5.754, 20.607], [2.42, 5.592, 18.518], [7.624, 1.654, 18.925], [9.311, 9.746, 22.184], [9.312, 8.275, 20.799], [7.548, 4.358, 18.829], [0.408, 6.836, 14.62], [7.255, 9.697, 18.214], [0.563, 8.59, 22.62], [4.07, 6.964, 18.988], [2.316, 0.473, 18.376], [0.671, 2.984, 16.858], [7.554, 1.91, 21.082], [5.811, 9.743, 22.183], [9.294, 3.874, 16.981], [4.128, 9.748, 18.41], [5.806, 0.501, 20.601], [7.549, 5.786, 22.56], [7.558, 7.161, 21.087], [4.055, 0.534, 22.556], [2.299, 3.022, 20.803], [9.307, 0.5, 20.596], [2.295, 5.749, 20.605], [2.323, 6.978, 17.036], [1.522, 4.558, 15.838], [5.78, 7.202, 17.038], [5.926, 7.726, 11.85], [0.552, 5.782, 22.565], [2.31, 9.743, 22.188], [0.564, 9.673, 18.865], [9.3, 3.028, 20.795], [9.45, 4.657, 9.478], [8.257, 7.03, 12.831], [0.552, 6.881, 19.023], [2.375, 1.819, 16.862], [9.39, 6.793, 17.035], [5.969, 9.279, 14.071], [4.194, 3.572, 15.644], [2.178, 10.426, 14.45], [5.868, 1.762, 16.894]]}, "structure_after_r2SCAN": {"cell_angstrom": [10.5, 10.5, 28.0], "elements": "Si O Si O O O O O O Si O O Si O O O Si O O O Si O O O Si O O O O O Si O Si Si Si Si Si Si O O O O O Si Si O O O Si O O Si O Si Si O O Si O Si O O O O Si O O O O O Si O O O O Hf O O O O Hf O O Hf O Hf Hf O O O O O Hf O Hf O Hf O Hf Hf Hf O Hf O Hf O Hf O Hf O O Hf O O Hf O Hf O O O O O O Hf Hf Hf Hf O O O O Hf O O O O O O O O O Hf O O In O O O O In Ba Ba O", "tags": "110101100111101110000000111110101111000111001001001010011001101110010001122221121222121211112112111212122211222112112211121112211222222211112212111111111", "positions_angstrom": [[1.178, 5.322, 14.356], [8.62, 0.859, 15.839], [9.562, 9.841, 6.667], [0.196, 8.379, 12.267], [8.583, 8.67, 6.059], [2.521, 5.328, 13.467], [1.225, 2.279, 12.106], [3.155, 3.699, 8.222], [9.185, 4.072, 5.962], [2.94, 5.427, 11.738], [2.51, 0.541, 10.186], [10.555, 0.223, 10.89], [8.524, 7.391, 9.211], [2.905, 9.26, 7.955], [4.074, 8.923, 10.286], [5.721, 3.478, 9.997], [2.748, 9.487, 9.576], [1.441, 1.63, 7.658], [7.373, 2.01, 6.142], [2.531, 6.176, 7.672], [7.741, 3.559, 6.593], [5.068, 5.57, 7.952], [2.299, 7.861, 5.732], [6.284, 1.317, 8.413], [1.196, 1.362, 10.739], [0.977, 2.658, 9.764], [9.273, 8.575, 9.996], [3.417, 6.982, 11.98], [9.496, 10.062, 13.657], [8.574, 0.166, 7.684], [7.208, 1.56, 12.208], [7.752, 3.458, 8.249], [4.431, 8.189, 11.713], [6.836, 2.5, 9.376], [5.492, 3.86, 11.588], [9.251, 1.003, 14.32], [7.122, 0.737, 7.157], [2.515, 6.272, 6.054], [0.587, 4.054, 7.678], [4.241, 9.225, 12.946], [5.942, 2.578, 12.475], [3.474, 5.555, 10.048], [2.121, 0.061, 5.754], [1.067, 1.28, 6.089], [7.118, 6.513, 11.714], [4.037, 5.784, 5.578], [10.129, 0.573, 5.754], [1.413, 8.682, 9.983], [3.575, 5.255, 8.506], [0.416, 9.106, 7.179], [6.42, 5.095, 12.01], [7.108, 8.424, 6.758], [0.109, 4.406, 13.494], [5.492, 5.781, 6.391], [1.964, 9.177, 6.629], [8.327, 1.932, 13.326], [6.739, 10.564, 12.416], [1.657, 3.068, 8.394], [7.347, 8.009, 8.317], [0.46, 3.808, 12.049], [9.52, 6.387, 8.398], [6.373, 9.893, 6.599], [9.566, 3.745, 11.198], [3.972, 4.115, 11.987], [0.081, 9.056, 10.836], [0.985, 2.749, 5.38], [1.237, 5.369, 5.506], [7.643, 1.867, 10.622], [6.233, 7.219, 6.125], [6.572, 4.59, 6.065], [0.334, 4.105, 6.077], [7.789, 6.296, 10.198], [1.416, 4.884, 11.249], [2.157, 7.779, 20.018], [0.394, 2.846, 21.834], [3.906, 6.666, 20.305], [5.652, 5.259, 19.819], [0.559, 3.876, 17.977], [3.916, 1.133, 18.18], [7.41, 0.039, 21.77], [5.528, 0.027, 17.569], [3.902, 2.85, 21.832], [0.401, 0.037, 21.776], [3.9, 1.415, 20.307], [0.26, 1.181, 17.958], [0.406, 6.663, 20.312], [9.167, 4.906, 17.772], [7.398, 2.849, 21.829], [7.414, 6.374, 18.183], [5.044, 9.316, 15.86], [7.365, 8.185, 14.504], [2.127, 9.009, 16.112], [9.149, 3.998, 21.407], [0.168, 1.703, 14.549], [5.668, 5.064, 17.652], [2.145, 0.002, 19.822], [7.505, 7.542, 16.473], [6.158, 4.034, 15.941], [7.347, 2.546, 16.583], [2.148, 3.998, 21.407], [9.125, -0.278, 17.628], [5.65, 2.53, 20.012], [0.527, 7.636, 16.634], [3.899, 5.29, 21.773], [0.396, 1.412, 20.305], [3.913, 8.098, 21.833], [9.348, 8.04, 13.853], [3.88, 4.025, 17.404], [5.651, 4.0, 21.401], [7.406, 8.098, 21.831], [5.657, 7.782, 20.01], [3.888, 7.784, 16.694], [9.428, 8.735, 15.927], [9.149, 5.258, 19.826], [2.237, 5.052, 17.735], [7.424, 1.151, 18.142], [9.159, 9.251, 21.402], [9.16, 7.78, 20.018], [7.374, 3.861, 18.134], [0.464, 6.823, 14.577], [7.355, 9.178, 17.609], [0.411, 8.095, 21.839], [3.943, 6.423, 18.24], [2.21, -0.044, 17.678], [0.549, 2.54, 16.406], [7.402, 1.414, 20.301], [5.659, 9.248, 21.402], [9.175, 3.41, 16.302], [3.88, 9.163, 18.065], [5.654, 0.006, 19.819], [7.397, 5.291, 21.779], [7.406, 6.666, 20.306], [3.903, 0.039, 21.775], [2.147, 2.526, 20.022], [9.155, 0.005, 19.815], [2.143, 5.254, 19.823], [2.31, 6.54, 16.344], [1.494, 4.302, 15.641], [5.629, 6.706, 16.313], [5.986, 7.669, 11.636], [0.4, 5.287, 21.784], [2.158, 9.248, 21.407], [0.374, 9.172, 17.97], [9.148, 2.533, 20.013], [9.503, 4.767, 9.544], [8.393, 6.815, 12.601], [0.398, 6.392, 18.185], [2.199, 1.318, 16.14], [9.096, 6.28, 16.287], [5.973, 9.67, 14.067], [4.069, 3.084, 14.99], [1.858, 10.237, 13.898], [5.845, 1.278, 15.988]]}, "run_times": ["melt and quench of 2 cells with the learned potential PET-MAD, 64 runs (153 atoms): 2,117 to 4,718 s each on 4 vCPUs (AMD EPYC, Intel Xeon).", "r²SCAN relaxation, 128 runs (153 atoms): 93 to 873 s each on 16 vCPUs (AMD EPYC, Intel Xeon).", "HSE06 single point, 4 runs (153 atoms): 339 to 853 s each on 16 vCPUs (AMD EPYC, Intel Xeon)."]}